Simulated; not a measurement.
{"subject": "Segregation of Sb in place of Si to the coincidence interface of tetragonal WSi2(110) with Ti-terminated TiN(111)", "series": ["Guests in place of Si at the coincidence interface of tetragonal WSi2(110) with Ti-terminated TiN(111), in which the guest changes", "Sb in place of Si at the interfaces of WSi2 (C11b), in which the other material or the faces that meet changes"], "method": "Plane-wave PAW r²SCAN, at a cutoff of 510 eV, with no spin–orbit coupling, zero-point energy or entropy. The periodic cell has 135 sites and one guest for every 0.71 nm² of the interface, 9.0 Å from its images. Its size is fixed, and its second interface, whose atoms are held, is 13.6 Å away across the WSi2. The learned potential PET-MAD proposed forms at the interface from 63 starts. r²SCAN relaxed 7 of those forms, mostly the likeliest to be lowest. The perfect crystal, in a cell of 81 sites, was searched likewise. Throughout, the perfect crystal included, the guest replaces one Si atom. It may prefer another sort of site, which isn't compared here. A guest beside a vacancy wasn't tried, and a large one may lie lower there. Nor was it tried on the sites of the TiN or inside that, where it may lie lower. Relaxations ran to 0.015 eV/Å, looser than the program's default, on 6 k-points with a Gaussian smearing of 0.25 eV. Each energy is a single point on 35 k-points, at a smearing of 0.15 eV, with a search for lower electronic states, extrapolated to no smearing. In those the program solves a few k-points and interpolates to the rest, which isn't its default, and the search's trials take a coarser mesh. The other cells' meshes are about as dense. The other methods are such single points on r²SCAN's lowest structures, scaled to their own volume of WSi2: PBEsol (480 eV, lengths × 0.9988) and RPBE (480 eV, lengths × 1.011). Neighbours are an element's atoms up to 1.25 times as far as its nearest. A segregation energy is a form's energy less that of the guest's lowest form in the perfect crystal, so a negative one means that the interface binds it. The perfect crystal's lowest form was also relaxed in r²SCAN in a cell of 432 sites. That changes its lowest energy by -0.06 eV in r²SCAN, -0.04 eV in PBEsol and -0.04 eV in RPBE, and the segregation energies count from there. Whether the guest would dissolve or precipitate isn't tested.", "known_errors": "In our tests on 6 cases at interfaces, twice the area moved the lowest segregation energy by 0.04 eV on average (8% of the mean size, and at most 0.11 eV), and the change in the work of separation by 0.07 eV on average (8% of the mean size, and at most 0.18 eV). Harder searches on other potentials found a form over 0.05 eV lower, in the bulk or at the interface, in none of 20 random cases, and on the faces in 4 of 20. None of those tests had a compound wire or SiO2. In MoSi2 and WSi2 a defect's energy can converge slowly with the cell's size. So a weak binding's sign may differ at a lower coverage. ", "lab_check": "Too few measurements could be compared to pass or fail our segregation energies at interfaces. Against the only one, a loosely measured enthalpy at Al's interface with Al₂O₃, r²SCAN bound the guest too weakly, by 57% of the measured size.", "clean_interface": {"method": "r²SCAN", "surface_cells_of_wire_and_partner": [4, 9], "angle_between_their_shortest_lattice_vectors_deg": 0.2, "wire_strain_percent": 0, "partner_principal_strains_percent": [1.2, 0.4], "wire_thickness_A": 13.6, "partner_thickness_A": 9.6, "wire_atoms_in_a_full_layer": 12, "wire_atoms_added_at_the_interface": 0, "wires_outer_layers": [{"atoms": 12, "spacing_from_the_partners_first_layer_A": 2.34}], "pairs_across_the_interface": {"Si-N": {"shortest_A": 3.49}, "Si-Ti": {"shortest_A": 2.46, "within_3.25_A": {"pairs_per_nm2": 19.7, "mean_A": 2.66}}, "W-N": {"shortest_A": 3.62}, "W-Ti": {"shortest_A": 2.55, "within_3.86_A": {"pairs_per_nm2": 26.8, "mean_A": 3.32}}}, "work_of_separation_J_m2": 4.49, "work_of_parting_one_layer_within_the_wire_J_m2": 4.3, "found_by": "learned potentials' searches over translations and the number of the wire's formula units, with the lowest forms relaxed in r²SCAN. The orientation and termination were chosen, and the interface was kept sharp."}, "in_the_perfect_crystal": [{"form": "in place of Si", "r²SCAN": {"site_without_the_guest": {"neighbours": "9 Si at a mean 2.88 Å and 5 W at a mean 2.61 Å", "Voronoi_volume_A3": 13.4}, "guest_to_neighbours_A": {"W": [2.64, 2.68, 2.68, 2.68, 2.68], "Si": [2.69, 2.71, 2.71, 2.71, 2.71, 3.23, 3.23, 3.23, 3.23]}, "guest_Voronoi_volume_A3": 14.5, "largest_move_of_the_host_A": 0.1, "guest_Bader_charge_e": -0.04}}], "at_the_interface": [{"form": "in place of Si, 1.1 Å from the plane (the roomiest site)", "such_places_per_nm2": 1.41, "r²SCAN": {"site_without_the_guest": {"neighbours": "4 W at a mean 2.63 Å, 6 Si at a mean 2.85 Å, 3 Ti at a mean 2.92 Å and 3 N at a mean 3.95 Å", "Voronoi_volume_A3": 14.3}, "guest_to_neighbours_A": {"W": [2.68, 2.68, 2.7, 2.83], "Ti": [2.73, 2.73, 3.39], "Si": [2.74, 2.74, 2.74, 2.8, 3.34, 3.34], "N": [3.47, 4.05, 4.05]}, "guest_Voronoi_volume_A3": 15.6, "largest_move_of_the_host_A": 0.17, "guest_Bader_charge_e": -0.44, "segregation_energy_eV": -0.72}}, {"form": "in place of Si, 1.1 Å from the plane", "such_places_per_nm2": 1.41, "r²SCAN": {"site_without_the_guest": {"neighbours": "4 Si at a mean 2.66 Å, 4 W at a mean 2.63 Å, 3 Ti at a mean 2.89 Å and 3 N at a mean 3.89 Å", "Voronoi_volume_A3": 14.3}, "guest_to_neighbours_A": {"W": [2.68, 2.68, 2.72, 2.82], "Si": [2.71, 2.74, 2.74, 2.83, 3.34, 3.34], "Ti": [2.72, 2.72, 3.34], "N": [3.47, 4.05, 4.05]}, "guest_Voronoi_volume_A3": 15.5, "largest_move_of_the_host_A": 0.13, "guest_Bader_charge_e": -0.46, "segregation_energy_eV": -0.7}}, {"form": "in place of Si, 1.1 Å from the plane", "such_places_per_nm2": 2.82, "r²SCAN": {"site_without_the_guest": {"neighbours": "4 W at a mean 2.62 Å, 4 Si at a mean 2.64 Å, 2 Ti at a mean 2.71 Å and 3 N at a mean 3.94 Å", "Voronoi_volume_A3": 14.2}, "guest_to_neighbours_A": {"W": [2.67, 2.68, 2.72, 2.8], "Si": [2.69, 2.74, 2.74, 2.84, 3.31], "Ti": [2.73, 2.73, 3.41], "N": [3.45, 4.05, 4.09]}, "guest_Voronoi_volume_A3": 15.5, "largest_move_of_the_host_A": 0.13, "guest_Bader_charge_e": -0.44, "segregation_energy_eV": -0.7}}, {"form": "in place of Si, 1.1 Å from the plane", "such_places_per_nm2": 2.82, "r²SCAN": {"site_without_the_guest": {"neighbours": "4 Si at a mean 2.63 Å, 4 W at a mean 2.64 Å and 3 Ti at a mean 2.90 Å", "Voronoi_volume_A3": 14.2}, "guest_to_neighbours_A": {"W": [2.66, 2.67, 2.74, 2.81], "Si": [2.69, 2.71, 2.74, 2.84, 3.34], "Ti": [2.72, 2.72, 3.34], "N": [3.47, 4.03, 4.03]}, "guest_Voronoi_volume_A3": 15.5, "largest_move_of_the_host_A": 0.11, "guest_Bader_charge_e": -0.46, "segregation_energy_eV": -0.66}}, {"form": "in place of Si, 3.4 Å from the plane", "such_places_per_nm2": 1.41, "r²SCAN": {"site_without_the_guest": {"neighbours": "5 W at a mean 2.61 Å and 5 Si at a mean 2.64 Å", "Voronoi_volume_A3": 13.6}, "guest_to_neighbours_A": {"W": [2.63, 2.65, 2.67, 2.68, 2.75], "Si": [2.69, 2.7, 2.7, 2.77, 2.84, 3.27, 3.27, 3.28, 3.28]}, "guest_Voronoi_volume_A3": 14.8, "largest_move_of_the_host_A": 0.19, "guest_Bader_charge_e": -0.05, "segregation_energy_eV": -0.27}}, {"form": "in place of Si, 3.4 Å from the plane", "such_places_per_nm2": 1.41, "r²SCAN": {"site_without_the_guest": {"neighbours": "5 W at a mean 2.61 Å and 5 Si at a mean 2.63 Å", "Voronoi_volume_A3": 13.6}, "guest_to_neighbours_A": {"W": [2.63, 2.66, 2.67, 2.67, 2.74], "Si": [2.69, 2.7, 2.7, 2.78, 2.79, 3.28, 3.28, 3.32, 3.32]}, "guest_Voronoi_volume_A3": 14.8, "largest_move_of_the_host_A": 0.17, "guest_Bader_charge_e": -0.05, "segregation_energy_eV": -0.24}}, {"form": "in place of Si, 1.4 Å from the plane (the tightest site)", "such_places_per_nm2": 1.41, "r²SCAN": {"site_without_the_guest": {"neighbours": "1 Ti at a mean 2.46 Å, 4 W at a mean 2.58 Å and 6 Si at a mean 2.71 Å", "Voronoi_volume_A3": 13.0}, "guest_to_neighbours_A": {"Ti": [2.53], "W": [2.65, 2.65, 2.69, 2.69], "Si": [2.67, 2.68, 2.68, 2.69, 3.18, 3.18]}, "guest_Voronoi_volume_A3": 14.9, "largest_move_of_the_host_A": 0.22, "guest_Bader_charge_e": -0.31, "segregation_energy_eV": -0.01}}], "lowest_form": {"segregation_energy_eV": {"r²SCAN": -0.72, "PBEsol": -0.77, "RPBE": -0.72}, "agreement": "The methods agree on the sign. In r²SCAN, PBEsol and RPBE the interface binds the guest. They span 0.05 eV, or 6% of the largest."}, "cohesion": {"method": "The cell is parted between its two materials by 13 Å of vacuum, with a dipole correction, and relaxed. The change in the work of separation is the guest's energy on the faces less that in its lowest form at the interface (Rice and Wang's measure), so a positive one strengthens it and a negative one embrittles it. This is ideal brittle parting, with no plasticity, and it matters only as far as the guest gathers there. r²SCAN relaxed 2 of the potential's forms on the faces. The two materials stay joined at the cell's second interface.", "lab_check": "This sort missed its lab check, of the sign of a guest's effect on adhesion. With the guest in the lowest form that counted on either face, r²SCAN (in some cases r²SCAN+rVV10) had the right sign in 12 of 13 cases where it lowers a measured adhesion, and in 6 of 11 where it raises one (3 of 11 before we found values on oxides' faces unsound, and stopped counting them). With the guest kept on the wire's face those were 9 of 13 and 9 of 11. Most of the measurements are loose, and a bare face can be far more reactive than a real one.", "doubts": ["Some of these results are doubtful; see the notes after them."], "with_the_guest_on_the_face_of_the_wire": {"form": "in place of Si, 1.3 Å beyond the outermost plane of the face of WSi2", "r²SCAN": {"site_without_the_guest": {"neighbours": "4 Si at a mean 2.62 Å and 4 W at a mean 2.62 Å"}, "guest_off_that_site_A": 1.34, "guest_to_neighbours_A": {"Si": [2.8, 3.06, 3.06], "W": [2.96, 2.96, 3.06]}, "largest_move_of_the_host_A": 0.09, "guest_Bader_charge_e": -0.15, "change_in_work_function_eV": 0.23, "segregation_energy_eV": -3.07}, "change_in_work_of_separation_eV_per_guest": {"r²SCAN": -2.35, "PBEsol": -2.0, "RPBE": -2.27}, "at_this_coverage": {"r²SCAN": {"J_m2": -0.53, "percent_of_the_clean_work": -11.8}}, "agreement": "The methods agree on the sign. In r²SCAN, PBEsol and RPBE it lowers the work of this parting, which isn't the easiest. They span 0.35 eV, or 15% of the largest."}, "with_the_guest_on_the_face_of_the_other_material": {"form": "2.2 Å beyond the outermost plane of the face of TiN, with one Si site left empty on the other face", "r²SCAN": {"site_without_the_guest": {"neighbours": "4 Si at a mean 2.62 Å and 4 W at a mean 2.62 Å"}, "guest_to_neighbours_A": {"Ti": [2.71, 2.71, 3.05], "N": [3.53, 3.84, 3.84]}, "largest_move_of_the_host_A": 0.07, "guest_Bader_charge_e": -1.06, "change_in_work_function_eV": 0.25, "segregation_energy_eV": -3.49}, "change_in_work_of_separation_eV_per_guest": {"r²SCAN": -2.76, "PBEsol": -2.1, "RPBE": -2.67}, "at_this_coverage": {"r²SCAN": {"J_m2": -0.62, "percent_of_the_clean_work": -13.9}}, "agreement": "The methods agree on the sign. In r²SCAN, PBEsol and RPBE it lowers the work of separation of the interface. They span 0.66 eV, or 24% of the largest."}, "notes_on_the_results": {"doubts": ["In r²SCAN, PBEsol and RPBE, on the faces, the cell without the guest is magnetic, and the guest can change its moments.", "The clean WSi2 parts more easily within itself, so this isn't where the joint would break, and its own atoms may also gain by staying on the other face."]}}, "structure": {"about": "The lowest form at the interface, relaxed in r²SCAN, in Å, from the guest outwards. The interface is normal to z.", "cell": [[9.029, 0.0, 0.0], [4.46, 7.851, 0.0], [1.113, 0.648, 23.214]], "atoms": "Sb 0.00 0.00 0.00; W 2.33 -1.31 -0.23; W 0.01 2.67 -0.23; W -2.32 -1.35 -0.20; Ti -0.72 1.39 2.24; Ti 0.85 -1.31 2.24; Si -2.32 1.45 -0.05; Si 0.11 -2.74 -0.05; Si 2.35 1.36 -0.40; Si -1.13 -0.66 -2.48; W 1.16 0.67 -2.50; Si 1.18 -1.94 -2.45; Si -1.11 1.98 -2.45; Ti 2.31 1.35 2.09; Ti -2.15 -1.25 2.37; N 0.82 0.48 3.33; N -0.64 -2.15 3.37; N -2.19 0.50 3.37; W -1.07 -3.25 -2.46; W -3.35 0.67 -2.46; Si 3.43 -0.64 -2.45; Si 1.14 3.29 -2.45; Si 4.53 0.05 -0.10; Si 2.28 3.92 -0.10; Si -3.35 -1.95 -2.43; N 2.37 -2.14 3.32; N -0.70 3.12 3.32; Ti -0.67 -0.39 4.57; Si 3.42 1.99 -2.52; Si 0.05 0.03 -4.75; Ti 0.82 2.23 4.49; Ti 2.34 -0.39 4.49; N 2.30 3.10 3.31; N 3.83 0.47 3.31; W 4.51 2.63 -0.26; Si -4.54 -2.64 -0.08; W -2.21 -1.29 -4.73; Si 0.05 -2.60 -4.73; Si -2.24 1.32 -4.73; N -3.67 -2.14 3.36; W 2.31 -1.29 -4.73; W 0.02 2.64 -4.73; Si 2.27 1.32 -4.75; Ti 0.84 -3.02 4.54; Ti -2.21 2.22 4.54; Ti -3.64 -3.84 2.16; Ti -5.14 -1.27 2.16; Ti -2.16 -3.02 4.55; Ti -3.70 -0.38 4.55; Ti 3.79 3.97 2.20; Ti 5.33 1.34 2.20; N 0.84 -1.29 5.77; N -0.71 1.36 5.77; Ti 3.81 2.22 4.48; N 2.31 1.35 5.73; N -2.18 -1.27 5.80; Si -2.18 -3.89 -4.72; Si -4.46 0.02 -4.72; W -5.58 -3.25 -2.50; Si 5.63 3.28 -2.52; N 5.32 3.10 3.31; Si -4.46 -2.59 -4.74; Ti 0.79 0.46 6.97; N 0.78 3.97 5.76; N 3.84 -1.28 5.76; W 4.53 2.64 -4.75; Si -1.08 -0.63 -6.99; W 1.17 0.68 -7.01; Si 1.20 -1.92 -7.01; Si -1.08 1.99 -7.01; Ti -2.20 0.47 7.06; Ti -0.68 -2.15 7.06; Ti -5.17 -3.01 4.52; Ti -0.71 3.09 7.00; Ti 2.34 -2.14 7.00; W -1.06 -3.24 -7.00; W -3.34 0.68 -7.00; Si -6.73 -3.91 -0.41; Si 1.15 3.29 -7.01; Si 3.42 -0.63 -7.01; N 3.82 3.96 5.77; N 5.33 1.36 5.77; Ti 3.84 0.47 6.97; Ti 2.30 3.11 6.97; Si -3.31 -1.93 -6.99; Si 3.42 1.99 -7.00; Ti 6.83 3.98 2.07; Ti -3.68 -2.14 7.04; N -0.68 -0.40 8.21; N 0.78 2.22 8.16; N 2.32 -0.42 8.16; N -2.22 2.21 8.22; N 0.83 -3.02 8.22; N -3.70 -0.40 8.22; N -2.18 -3.02 8.22; Si -6.69 -3.90 -4.74; N 3.82 2.22 8.15; Ti 5.30 3.09 7.01; Si 0.06 0.04 -9.32; Ti -0.68 1.34 9.37; Ti 0.83 -1.25 9.37; Ti 2.30 1.34 9.12; W -5.57 -3.24 -6.99; W -2.18 -1.27 -9.24; Si 5.66 3.29 -7.00; Si -2.21 1.34 -9.28; Si 0.07 -2.58 -9.28; W 0.04 2.64 -9.27; W 2.32 -1.27 -9.27; Si 2.30 1.34 -9.32; Ti -2.17 -1.27 9.42; N 6.81 3.97 5.77; Ti 0.79 3.94 9.33; Ti 3.82 -1.27 9.33; N -5.19 -3.02 8.22; Si -4.46 0.03 -9.28; Si -2.17 -3.90 -9.28; Si -4.46 -2.59 -9.22; W 4.54 2.64 -9.24; Ti 3.78 3.93 9.36; Ti 5.29 1.34 9.36; W 1.19 0.69 -11.54; Si -1.09 -0.63 -11.60; Si -0.01 2.71 11.58; Si 2.35 -1.34 11.58; Si -3.33 -1.94 -11.32; W -3.33 0.68 -11.48; W -1.05 -3.23 -11.48; Si -6.67 -3.88 -9.21; Ti 6.79 3.95 9.45; Si 2.25 3.98 11.61; Si 4.58 -0.01 11.61; Si 4.61 2.68 11.59; Si 5.70 3.32 -11.30; W -5.55 -3.23 -11.46"}, "run_times": ["relaxations with the learned potential PET-MAD, which propose the guest's sites, 3 runs (81 to 135 atoms): 47 to 157 s each on 16 vCPUs (AMD EPYC, Intel Xeon).", "r²SCAN relaxation, 12 runs (81 to 135 atoms): 39 to 746 s each on 8 vCPUs (AMD EPYC, AMD EPYC 9755, Intel Xeon).", "r²SCAN single point, with a search for lower electronic states, in the DFT code, 4 runs (81 atoms): 181 to 464 s each on 8 vCPUs (AMD EPYC, Intel Xeon).", "PBEsol stresses of the perfect crystal, for its lattice, in the DFT code (3 atoms): 22 s on 16 vCPUs (AMD EPYC).", "PBEsol single point, with a search for lower electronic states, in the DFT code, 4 runs (81 atoms): 87 to 313 s each on 8 vCPUs (AMD EPYC, Intel Xeon).", "RPBE stresses of the perfect crystal, for its lattice, in the DFT code (3 atoms): 25 s on 16 vCPUs (AMD EPYC).", "RPBE single point, with a search for lower electronic states, in the DFT code, 4 runs (81 atoms): 94 to 336 s each on 8 vCPUs (AMD EPYC, Intel Xeon).", "r²SCAN single point, with a search for lower electronic states, in the DFT code, 8 runs (135 atoms): 408 to 1,559 s each on 16 vCPUs (AMD EPYC, Intel Xeon).", "PBEsol single point, with a search for lower electronic states, in the DFT code, 5 runs (135 to 432 atoms): 22 to 57 s each on one H100.", "PBEsol single point, with a search for lower electronic states, in the DFT code (135 atoms): 356 s on 16 vCPUs (AMD EPYC).", "RPBE single point, with a search for lower electronic states, in the DFT code, 5 runs (135 to 432 atoms): 23 to 58 s each on one H100.", "RPBE single point, with a search for lower electronic states, in the DFT code (135 atoms): 429 s on 16 vCPUs (AMD EPYC).", "r²SCAN relaxation (135 atoms): 2,493 s on 16 vCPUs (AMD EPYC).", "r²SCAN relaxation, 4 runs (135 to 432 atoms): 20 to 47 s each on one H100.", "r²SCAN single point, with a search for lower electronic states, in the DFT code (135 atoms): 134 s on one H200.", "r²SCAN single point, with a search for lower electronic states, in the DFT code, 4 runs (135 to 432 atoms): 41 to 135 s each on one H100.", "PBEsol single point, with a search for lower electronic states, in the DFT code (135 atoms): 50 s on one H200.", "RPBE single point, with a search for lower electronic states, in the DFT code (135 atoms): 58 s on one H200."]}